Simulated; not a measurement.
{"formula": "Nb4GeB", "space_group": "P4/mcc", "property": "electric field gradients and quadrupole couplings", "method": {"name": "r²SCAN", "program": "dft", "known_error": "In our tests on 74 crystals, 83 quadrupole couplings of various elements lay typically 10% from the measured ones, and within 25% four times in five, though small ones can be far off."}, "notes": ["The gradients are for atoms at rest. Vzz is the tensor's principal value of largest size. A coupling is the size of eQVzz/h, for the isotope's tabulated quadrupole moment Q (Stone, IAEA, INDC(NDS)-0833, 2021)."], "caution": "Some of these results are doubtful; see the notes after them.", "structure": {"cell": {"a": 6.016, "c": 5.091}, "sites": [["Nb", "8m", 0.1842, 0.3563, 0], ["Ge", "2a", 0, 0, 0.25], ["B", "2c", 0.5, 0.5, 0.25]], "relaxed_in": "r²SCAN", "starting_structure": "a calculated one from the Alexandria database"}, "values": {"sites": {"Nb": {"Vzz_1e21_V_per_m2": 2.46, "asymmetry": 0.65, "isotope": "93Nb", "quadrupole_coupling_size_MHz": 19.1, "highest_NQR_line_MHz": 3.07}, "Ge": {"Vzz_1e21_V_per_m2": 12.5, "asymmetry": 0.0, "isotope": "73Ge", "quadrupole_coupling_size_MHz": 59.0, "highest_NQR_line_MHz": 9.84}, "B": {"Vzz_1e21_V_per_m2": 1.24, "asymmetry": 0.0, "Vzz_axis": "along c (towards a neighbouring B)", "isotope": "11B", "quadrupole_coupling_size_MHz": 1.22, "highest_NQR_line_MHz": 0.608}}}, "ground_state": {"method": "r²SCAN", "program": "dft", "energy_above_hull_meV_per_atom": 59, "magnetic_order": "none"}, "notes_on_the_results": {"notes": ["By Löwdin's projections, B's p orbital along the axis of Vzz holds 0.72 electrons, and the two across it 0.96 each on average. These counts move charge from anions to cations, so they compare only between sites with like neighbours, and to about 0.03 electron. In our tests such counts followed large changes of a gradient, but not always those of about 10%.", "At Nb and Ge, a coarser mesh of k-points may change the gradient by up to a quarter, or by 0.04 × 10²¹ V/m² where it is small."]}, "run_times": {"this_property": ["r²SCAN single point with electric field gradients (12 atoms, 1,008 k-points): 8 s on 16 vCPUs (AMD EPYC).", "r²SCAN single point with electric field gradients (12 atoms, 448 k-points): 12 s on 4 vCPUs (AMD EPYC).", "r²SCAN single point (12 atoms, 448 k-points): 20 s on 4 vCPUs (AMD EPYC).", "Together these used 4.3 vCPU-minutes."]}}